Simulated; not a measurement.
{"guest": "I", "face": "TaSi₂(10-12)", "about": "I in place of Ta, from the face inwards. That bears on whether it gathers at the face of a growing film of TaSi2, or is buried in it. The face was cut from the crystal with a = 4.80, c = 6.59 Å, with Si outermost.", "method": "Plane-wave PAW DFT in VASP 6.6.1, with its usual datasets at 450 eV. rev-vdW-DF2 made the structures, from the proposals of the learned potential PET-MAD. RPBE, BEEF-vdW and r²SCAN+rVV10 are single points on those, with all lengths scaled to each one's own lattice. The face is an ideal one, in a small cell with no other defect, and energies are electronic unless they say otherwise. The slab is Ta24Si52, 10.2 Å thick with its lowest 24 atoms held, in a cell of 1.02 nm² by 23.9 Å. Its k-mesh is 2×2 shifted for structures and 4×3 shifted for energies, which are extrapolated from a Gaussian smearing of 0.2 eV, and have a dipole correction. The slab's runs have no spin, and each state was tested for a magnet from one start in rev-vdW-DF2. As the clean slab relaxed, an atom moved by 0.37 Å from the ideal cut. Against rev-vdW-DF2's, lengths are +0.6% in RPBE, +0.0% in BEEF-vdW, -0.5% in r²SCAN+rVV10. The guest is counted from HI less ½ H2, in the gas, and the atom that it replaces from solid Ta, which needn't be in equilibrium with this compound.", "search": "One Ta atom was replaced in each of 4 of its planes. At each site, PET-MAD relaxed 32 starts up to 1.5 Å off the site, and DFT the lowest one or two that stayed within 2.4 Å of it and left the other atoms on theirs. Any structure in which whole planes of the film had slid was set aside, even if lower, since these values are for the unfaulted film. The guest may be lower between the atoms, on top of the face, or where a neighbour has filled the site, none of which is sought here, and nor is any barrier.", "known_errors": ["Our check against measurements, mostly quoted ones, had only lone atoms in pure metals, with no halogen and only two on a lattice site. It added the interstitials' zero-point energies. For the deepest H's energy against the enthalpy of solution in the bulk, in 14 cases (H), rev-vdW-DF2 was off by a mean 0.11 eV (24% of their mean size), and by 21% in the changes between them, which met our mark. The first figure is 42% in RPBE, 52% in BEEF-vdW and 23% in r²SCAN+rVV10. For the face's state against the deepest, beside the enthalpy of segregation, in 15 cases (C, S, Si and H), rev-vdW-DF2 was off by a mean 0.29 eV (23% of their mean size), and by 56% in the changes between them, which missed our mark. The first figure is 25% in RPBE, 25% in BEEF-vdW and 30% in r²SCAN+rVV10. Those on a lattice site were off by 0.70 eV (50%) and 0.75 eV (79%), against measurements that we had marked beforehand as weak.", "In random samples, the differences between a case's states and tops moved by a mean 0.01 eV (1% of their mean size) and at most 0.10 eV, in 174 cases, with two more k-points each way in rev-vdW-DF2. Lone atoms' formation energies then moved by a mean 0.01 eV (1% of their mean size) and at most 0.14 eV, in 171 cases. The Bader charges' grid wasn't tested.", "Our DFT code, a second code with its own datasets, differed on the energies between states and tops by a mean 0.02 eV (1% of their mean size) and at most 0.14 eV, in 122 cases, and in r²SCAN+rVV10 by a mean 0.02 eV (1% of their mean size) and at most 0.15 eV, in 122 cases. It didn't repeat the formation energies.", "On lattice sites, a larger slab moved those differences in rev-vdW-DF2 by a mean 0.11 eV (13% of their mean size) and at most 0.53 eV, in 18 cases, and the formation energies by a mean 0.09 eV (5% of their mean size) and at most 0.59 eV, in 20 cases.", "Between the atoms, a larger slab moved those differences in rev-vdW-DF2 by a mean 0.08 eV (4% of their mean size) and at most 0.37 eV, in 9 cases, and the formation energies by a mean 0.05 eV (4% of their mean size) and at most 0.20 eV, in 9 cases.", "With three times the starts, on the same potential, 1 of 119 states and 1 of 15 tops were new or over 0.05 eV lower."], "sites": [{"site_under_the_outermost_atoms_Å": 0.8, "the_guest_lies": "beside or over the vacancy, rather than in it", "formation_energy_eV": {"rev-vdW-DF2": 0.54, "RPBE": 1.17, "BEEF-vdW": 0.8, "r²SCAN+rVV10": 0.77, "range": "0.63 eV, 77% of their mean size", "signs": "agree"}, "energy_over_that_at_4.2_Å_eV": {"rev-vdW-DF2": -5.79, "RPBE": -5.91, "BEEF-vdW": -6.15, "r²SCAN+rVV10": -6.49, "range": "0.70 eV, 12% of their mean size", "signs": "agree"}, "in_rev-vdW-DF2": {"move_off_the_site_Å": 2.11, "height_over_the_clean_face's_outermost_atoms_Å": 0.98, "nearest_neighbours_Å": {"Si": [2.8, 3.32, 3.35], "Ta": [2.96]}, "bader_charge_e": -0.32, "largest_move_of_a_film_atom_Å": 1.33, "it_and_its_neighbours_Å": "I 0.00 0.00 0.98; Si 2.57 0.16 -0.11; Ta -1.00 -1.79 -1.15; Si -3.15 -0.74 0.24; Si 1.28 -0.66 -2.05"}}, {"site_under_the_outermost_atoms_Å": 1.2, "outcome": "No minimum was found with the guest on that site. DFT's starts ended 2 with the guest over 2.4 Å from the site."}, {"site_under_the_outermost_atoms_Å": 3.3, "outcome": "No minimum was found with the guest on that site. DFT's starts ended 3 with one of the film's atoms moved by over 1.5 Å."}, {"site_under_the_outermost_atoms_Å": 4.2, "the_guest_lies": "in the site", "formation_energy_eV": {"rev-vdW-DF2": 6.33, "RPBE": 7.07, "BEEF-vdW": 6.95, "r²SCAN+rVV10": 7.26, "range": "0.93 eV, 13% of their mean size", "signs": "agree"}, "in_rev-vdW-DF2": {"move_off_the_site_Å": 0.75, "height_over_the_clean_face's_outermost_atoms_Å": -3.78, "nearest_neighbours_Å": {"Si": [2.56, 2.69, 2.86, 2.88, 2.9, 2.97, 2.98, 3.01], "Ta": [2.75, 3.02]}, "bader_charge_e": -0.38, "largest_move_of_a_film_atom_Å": 0.78, "it_and_its_neighbours_Å": "I 0.00 0.00 -3.78; Si -0.56 -2.15 -5.06; Si 2.49 -0.73 -3.08; Ta 0.88 0.35 -1.19; Si -1.52 1.47 -1.85; Si 0.82 2.61 -2.90; Si -0.29 -1.95 -1.64; Si -2.87 -0.61 -3.30; Si 2.05 1.73 -5.08; Si -0.37 0.23 -6.76; Ta 2.05 -0.84 -5.83"}}], "doubts": ["Some of these results are doubtful; see the notes after them."], "notes_on_the_results": {"doubts": ["The state at 0.8 Å has one of the film's atoms 1.3 Å off its site, so its energy includes that rearrangement.", "The state at 4.2 Å isn't the lowest that was found. A structure with one of the film's atoms moved by over 1.5 Å lies 0.42 eV lower, in rev-vdW-DF2 on the structures' mesh, and such structures weren't sought for themselves."]}, "run_times": ["rev-vdW-DF2 single points on a crystal at several volumes in VASP, 2 runs (1 to 9 atoms): 398 to 716 s each on 16 vCPUs (AMD EPYC).", "RPBE single points on a crystal at several volumes in VASP, 2 runs (1 to 9 atoms): 25 to 119 s each on 16 vCPUs (AMD EPYC).", "BEEF-vdW single points on a crystal at several volumes in VASP, 2 runs (1 to 9 atoms): 386 to 758 s each on 16 vCPUs (AMD EPYC).", "r²SCAN+rVV10 single points on a crystal at several volumes in VASP, 2 runs (1 to 9 atoms): 97 to 454 s each on 16 vCPUs (AMD EPYC).", "a search with the learned potential PET-MAD, 5 runs (76 atoms): 63 to 149 s each on 16 vCPUs (AMD EPYC).", "rev-vdW-DF2 relaxation of a slab in VASP, with the learned potential PET-MAD choosing the steps, 11 runs (76 atoms): 441 to 3,034 s each on 16 vCPUs (AMD EPYC, Intel Xeon).", "rev-vdW-DF2 single point on a slab in VASP, with Bader's charges by critic2, 3 runs (76 atoms): 566 to 788 s each on 16 vCPUs (AMD EPYC).", "RPBE, BEEF-vdW and r²SCAN+rVV10 single points on a slab in VASP, 3 runs (76 atoms): 2,174 to 3,108 s each on 16 vCPUs (AMD EPYC, Intel Xeon).", "rev-vdW-DF2 test for spin in VASP, 3 runs (76 atoms): 749 to 2,590 s each on 16 vCPUs (AMD EPYC, Intel Xeon).", "rev-vdW-DF2 relaxation of a molecule, and its single points in four functionals, in VASP, 2 runs (2 atoms): 132 to 291 s each on 16 vCPUs (AMD EPYC, Intel Xeon)."]}